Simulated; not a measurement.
{"material": "amorphous Ta₀.₆Ga₀.₄O₂.₁ on 4H-SiC", "family": "amorphous insulators on GaN and silicon carbide", "design": {"channel": "4H-SiC", "host": "Ta", "guest": "Ga", "share": 0.4, "nitrogen": 0}, "what": "one periodic stack of amorphous Ta₀.₆Ga₀.₄O₂.₁ and 4H-SiC(0001), with two interfaces", "formula": "Ga12Ta18C120H24O75Si120", "method": "Quenched from the melt with the learned potential PET-MAD, and partly relaxed in r²SCAN with the channel's inner planes held. The barriers use this stack's line-up, HSE06 edges for the channel, and dielectric-dependent PBE0 edges for the vibrating glass. The channel is two mirrored halves, whose backs are capped with hydrogen and face each other across a gap.", "check_against_measurements": {"summary": "Barriers for holes were compared with 18 photoemission values from three groups, mostly of simple oxides on GaN. A change of insulator within one group's values was 0.63 eV off, against 1.03 eV for predicting no change, but among the metal oxides alone it was hardly better than predicting no change. Barriers for electrons failed the same check (1.6 eV off, no better than no change), and oxynitrides, the interface's own dipole and the other properties are unchecked.", "properties": {"barrier for holes": {"bar": "missed, with an error in a change of 0.63 eV, where 0.5 was allowed and predicting no change gives 1.03", "least_change_taken_as_resolved": "0.65 eV"}}, "failed": {"barrier for electrons": "an error in a change of 1.63 eV, against a bar of 0.50 and 1.60 for predicting no change"}}, "known_limit": "Against 12 measured cases on GaN and SiC, ten of this method's conduction edges were within about 0.8 eV, as often high as low. MgO's was about 3 eV too low, and that of an oxide of Al and Ti 1.5 eV too high. So a change in the barrier for electrons between insulators was no better than predicting none.", "caveats": ["By our own rule, a cell is partly crystallised if its cations' strongest Bragg peak is over half a perfect crystal's. Glassy ones have 0.15 to 0.4 of it, and some lie between.", "The hybrid's gaps of these glasses can miss those of real films by about 2 eV either way. Silica's is 9.9 eV against a measured 8.9 (Afanas'ev and Stesmans, 2000), and MgO's barriers on GaN are 2.3 eV for holes and 0.1 for electrons, against a measured 1.2 and 2.8 (Supardan and colleagues, 2019)."], "quench_ps": 13.8, "partly_crystallised": false, "strongest_bragg_peak_of_the_cations": 0.288, "barriers_ev": {"electrons": 1.121, "holes": 1.798}, "r2scan_gap_at_one_k_point_ev": 1.974, "largest_force_left_ev_angstrom": 0.147, "structure_from_learned_potential": {"lattice_angstrom": [[9.228, 5.328, 0.0], [-9.228, 5.328, 0.0], [0.0, 0.0, 44.122]], "sites_fractional": [["Si", 0.9931, 0.5038, 0.6233], ["Si", 0.1726, 0.8389, 0.6239], ["Si", 0.9971, 0.9992, 0.6204], ["Si", 0.1614, 0.3306, 0.6226], ["Si", 0.333, 0.6695, 0.622], ["Si", 0.3313, 0.1696, 0.6189], ["Si", 0.4981, 0.5076, 0.6215], ["Si", 0.664, 0.8401, 0.6201], ["Si", 0.5007, 0.0052, 0.6205], ["Si", 0.6642, 0.3396, 0.6203], ["Si", 0.8325, 0.6724, 0.622], ["Si", 0.8305, 0.173, 0.6199], ["C", 0.1646, 0.6688, 0.6092], ["C", 0.3332, 0.0025, 0.6068], ["C", 0.163, 0.1666, 0.6063], ["C", 0.329, 0.5006, 0.6077], ["C", 0.4969, 0.8366, 0.6062], ["C", 0.4978, 0.3393, 0.6068], ["C", 0.6664, 0.6724, 0.6072], ["C", 0.8327, 0.0047, 0.6067], ["C", 0.664, 0.1719, 0.606], ["C", 0.8308, 0.5051, 0.607], ["C", 0.0026, 0.8345, 0.6079], ["C", 0.9991, 0.3394, 0.608], ["Si", 0.166, 0.667, 0.5651], ["Si", 0.3328, 0.9996, 0.564], ["Si", 0.1657, 0.1666, 0.5638], ["Si", 0.3324, 0.4999, 0.5646], ["Si", 0.4993, 0.8336, 0.5638], ["Si", 0.4998, 0.3348, 0.5639], ["Si", 0.6667, 0.6674, 0.5642], ["Si", 0.8333, 0.0008, 0.5639], ["Si", 0.666, 0.1675, 0.5637], ["Si", 0.8332, 0.501, 0.5642], ["Si", 0.001, 0.8332, 0.5646], ["Si", 0.0002, 0.335, 0.5646], ["C", 0.1667, 0.5, 0.5499], ["C", 0.3333, 0.8333, 0.5499], ["C", 0.1667, 1.0, 0.5499], ["C", 0.3333, 0.3333, 0.5499], ["C", 0.5, 0.6667, 0.5499], ["C", 0.5, 0.1667, 0.5499], ["C", 0.6667, 0.5, 0.5499], ["C", 0.8333, 0.8333, 0.5499], ["C", 0.6667, 1.0, 0.5499], ["C", 0.8333, 0.3333, 0.5499], ["C", 0.0, 0.6667, 0.5499], ["C", 0.0, 0.1667, 0.5499], ["Si", 0.1667, 0.5, 0.507], ["Si", 0.3333, 0.8333, 0.507], ["Si", 0.1667, 1.0, 0.507], ["Si", 0.3333, 0.3333, 0.507], ["Si", 0.5, 0.6667, 0.507], ["Si", 0.5, 0.1667, 0.507], ["Si", 0.6667, 0.5, 0.507], ["Si", 0.8333, 0.8333, 0.507], ["Si", 0.6667, 1.0, 0.507], ["Si", 0.8333, 0.3333, 0.507], ["Si", 0.0, 0.6667, 0.507], ["Si", 0.0, 0.1667, 0.507], ["C", 0.1667, 0.6667, 0.4927], ["C", 0.3333, 0.0, 0.4927], ["C", 0.1667, 0.1667, 0.4927], ["C", 0.3333, 0.5, 0.4927], ["C", 0.5, 0.8333, 0.4927], ["C", 0.5, 0.3333, 0.4927], ["C", 0.6667, 0.6667, 0.4927], ["C", 0.8333, 0.0, 0.4927], ["C", 0.6667, 0.1667, 0.4927], ["C", 0.8333, 0.5, 0.4927], ["C", 0.0, 0.8333, 0.4927], ["C", 0.0, 0.3333, 0.4927], ["Si", 0.1667, 0.6667, 0.4499], ["Si", 0.3333, 0.0, 0.4499], ["Si", 0.1667, 0.1667, 0.4499], ["Si", 0.3333, 0.5, 0.4499], ["Si", 0.5, 0.8333, 0.4499], ["Si", 0.5, 0.3333, 0.4499], ["Si", 0.6667, 0.6667, 0.4499], ["Si", 0.8333, 0.0, 0.4499], ["Si", 0.6667, 0.1667, 0.4499], ["Si", 0.8333, 0.5, 0.4499], ["Si", 0.0, 0.8333, 0.4499], ["Si", 0.0, 0.3333, 0.4499], ["C", 1.0, 0.5, 0.4358], ["C", 0.1667, 0.8333, 0.4358], ["C", 0.0, 0.0, 0.4358], ["C", 0.1667, 0.3333, 0.4358], ["C", 0.3333, 0.6667, 0.4358], ["C", 0.3333, 0.1667, 0.4358], ["C", 0.5, 0.5, 0.4358], ["C", 0.6667, 0.8333, 0.4358], ["C", 0.5, 1.0, 0.4358], ["C", 0.6667, 0.3333, 0.4358], ["C", 0.8333, 0.6667, 0.4358], ["C", 0.8333, 0.1667, 0.4358], ["Si", 1.0, 0.5, 0.3928], ["Si", 0.1667, 0.8333, 0.3928], ["Si", 0.0, 0.0, 0.3928], ["Si", 0.1667, 0.3333, 0.3928], ["Si", 0.3333, 0.6667, 0.3928], ["Si", 0.3333, 0.1667, 0.3928], ["Si", 0.5, 0.5, 0.3928], ["Si", 0.6667, 0.8333, 0.3928], ["Si", 0.5, 1.0, 0.3928], ["Si", 0.6667, 0.3333, 0.3928], ["Si", 0.8333, 0.6667, 0.3928], ["Si", 0.8333, 0.1667, 0.3928], ["C", 0.1667, 0.6667, 0.3785], ["C", 0.3333, 0.0, 0.3785], ["C", 0.1667, 0.1667, 0.3785], ["C", 0.3333, 0.5, 0.3785], ["C", 0.5, 0.8333, 0.3785], ["C", 0.5, 0.3333, 0.3785], ["C", 0.6667, 0.6667, 0.3785], ["C", 0.8333, 0.0, 0.3785], ["C", 0.6667, 0.1667, 0.3785], ["C", 0.8333, 0.5, 0.3785], ["C", 0.0, 0.8333, 0.3785], ["C", 0.0, 0.3333, 0.3785], ["H", 0.1667, 0.6667, 0.3543], ["H", 0.3333, 0.0, 0.3543], ["H", 0.1667, 0.1667, 0.3543], ["H", 0.3333, 0.5, 0.3543], ["H", 0.5, 0.8333, 0.3543], ["H", 0.5, 0.3333, 0.3543], ["H", 0.6667, 0.6667, 0.3543], ["H", 0.8333, 0.0, 0.3543], ["H", 0.6667, 0.1667, 0.3543], ["H", 0.8333, 0.5, 0.3543], ["H", 0.0, 0.8333, 0.3543], ["H", 0.0, 0.3333, 0.3543], ["Si", 0.0078, 0.498, 0.9987], ["Si", 0.1679, 0.8308, 0.0003], ["Si", 0.0035, 0.997, 0.9997], ["Si", 0.1696, 0.3299, 0.9988], ["Si", 0.3375, 0.6657, 0.0005], ["Si", 0.3339, 0.1571, 0.9992], ["Si", 0.508, 0.5026, 0.9989], ["Si", 0.6681, 0.833, 0.0006], ["Si", 0.5024, 0.9951, 0.0003], ["Si", 0.6701, 0.3315, 0.0071], ["Si", 0.8413, 0.6706, 0.0003], ["Si", 0.8465, 0.1646, 0.9975], ["C", 0.1688, 0.665, 0.0144], ["C", 0.337, 0.9956, 0.0148], ["C", 0.1704, 0.1647, 0.0134], ["C", 0.3376, 0.4969, 0.0135], ["C", 0.5024, 0.832, 0.0153], ["C", 0.5013, 0.3305, 0.0133], ["C", 0.672, 0.6672, 0.0141], ["C", 0.8371, 0.9984, 0.0141], ["C", 0.6738, 0.1648, 0.0121], ["C", 0.8381, 0.4993, 0.0131], ["C", 0.0046, 0.8337, 0.0152], ["C", 0.0041, 0.3315, 0.014], ["Si", 0.1671, 0.6664, 0.0569], ["Si", 0.3333, 0.9985, 0.0572], ["Si", 0.167, 0.1663, 0.0565], ["Si", 0.3337, 0.4993, 0.0565], ["Si", 0.4997, 0.8328, 0.0574], ["Si", 0.4993, 0.3329, 0.0573], ["Si", 0.6675, 0.6673, 0.0569], ["Si", 0.8345, 0.0001, 0.0568], ["Si", 0.6683, 0.1658, 0.0572], ["Si", 0.8349, 0.5006, 0.0574], ["Si", 0.0008, 0.834, 0.0574], ["Si", 0.0011, 0.3329, 0.0566], ["C", 0.1667, 0.5, 0.0712], ["C", 0.3333, 0.8333, 0.0712], ["C", 0.1667, 1.0, 0.0712], ["C", 0.3333, 0.3333, 0.0712], ["C", 0.5, 0.6667, 0.0712], ["C", 0.5, 0.1667, 0.0712], ["C", 0.6667, 0.5, 0.0712], ["C", 0.8333, 0.8333, 0.0712], ["C", 0.6667, 1.0, 0.0712], ["C", 0.8333, 0.3333, 0.0712], ["C", 0.0, 0.6667, 0.0712], ["C", 0.0, 0.1667, 0.0712], ["Si", 0.1667, 0.5, 0.1141], ["Si", 0.3333, 0.8333, 0.1141], ["Si", 0.1667, 1.0, 0.1141], ["Si", 0.3333, 0.3333, 0.1141], ["Si", 0.5, 0.6667, 0.1141], ["Si", 0.5, 0.1667, 0.1141], ["Si", 0.6667, 0.5, 0.1141], ["Si", 0.8333, 0.8333, 0.1141], ["Si", 0.6667, 1.0, 0.1141], ["Si", 0.8333, 0.3333, 0.1141], ["Si", 0.0, 0.6667, 0.1141], ["Si", 0.0, 0.1667, 0.1141], ["C", 0.1667, 0.6667, 0.1284], ["C", 0.3333, 0.0, 0.1284], ["C", 0.1667, 0.1667, 0.1284], ["C", 0.3333, 0.5, 0.1284], ["C", 0.5, 0.8333, 0.1284], ["C", 0.5, 0.3333, 0.1284], ["C", 0.6667, 0.6667, 0.1284], ["C", 0.8333, 0.0, 0.1284], ["C", 0.6667, 0.1667, 0.1284], ["C", 0.8333, 0.5, 0.1284], ["C", 0.0, 0.8333, 0.1284], ["C", 0.0, 0.3333, 0.1284], ["Si", 0.1667, 0.6667, 0.1712], ["Si", 0.3333, 0.0, 0.1712], ["Si", 0.1667, 0.1667, 0.1712], ["Si", 0.3333, 0.5, 0.1712], ["Si", 0.5, 0.8333, 0.1712], ["Si", 0.5, 0.3333, 0.1712], ["Si", 0.6667, 0.6667, 0.1712], ["Si", 0.8333, 0.0, 0.1712], ["Si", 0.6667, 0.1667, 0.1712], ["Si", 0.8333, 0.5, 0.1712], ["Si", 0.0, 0.8333, 0.1712], ["Si", 0.0, 0.3333, 0.1712], ["C", 1.0, 0.5, 0.1853], ["C", 0.1667, 0.8333, 0.1853], ["C", 0.0, 0.0, 0.1853], ["C", 0.1667, 0.3333, 0.1853], ["C", 0.3333, 0.6667, 0.1853], ["C", 0.3333, 0.1667, 0.1853], ["C", 0.5, 0.5, 0.1853], ["C", 0.6667, 0.8333, 0.1853], ["C", 0.5, 1.0, 0.1853], ["C", 0.6667, 0.3333, 0.1853], ["C", 0.8333, 0.6667, 0.1853], ["C", 0.8333, 0.1667, 0.1853], ["Si", 1.0, 0.5, 0.2283], ["Si", 0.1667, 0.8333, 0.2283], ["Si", 0.0, 0.0, 0.2283], ["Si", 0.1667, 0.3333, 0.2283], ["Si", 0.3333, 0.6667, 0.2283], ["Si", 0.3333, 0.1667, 0.2283], ["Si", 0.5, 0.5, 0.2283], ["Si", 0.6667, 0.8333, 0.2283], ["Si", 0.5, 1.0, 0.2283], ["Si", 0.6667, 0.3333, 0.2283], ["Si", 0.8333, 0.6667, 0.2283], ["Si", 0.8333, 0.1667, 0.2283], ["C", 0.1667, 0.6667, 0.2426], ["C", 0.3333, 0.0, 0.2426], ["C", 0.1667, 0.1667, 0.2426], ["C", 0.3333, 0.5, 0.2426], ["C", 0.5, 0.8333, 0.2426], ["C", 0.5, 0.3333, 0.2426], ["C", 0.6667, 0.6667, 0.2426], ["C", 0.8333, 0.0, 0.2426], ["C", 0.6667, 0.1667, 0.2426], ["C", 0.8333, 0.5, 0.2426], ["C", 0.0, 0.8333, 0.2426], ["C", 0.0, 0.3333, 0.2426], ["H", 0.1667, 0.6667, 0.2668], ["H", 0.3333, 0.0, 0.2668], ["H", 0.1667, 0.1667, 0.2668], ["H", 0.3333, 0.5, 0.2668], ["H", 0.5, 0.8333, 0.2668], ["H", 0.5, 0.3333, 0.2668], ["H", 0.6667, 0.6667, 0.2668], ["H", 0.8333, 0.0, 0.2668], ["H", 0.6667, 0.1667, 0.2668], ["H", 0.8333, 0.5, 0.2668], ["H", 0.0, 0.8333, 0.2668], ["H", 0.0, 0.3333, 0.2668], ["O", 0.4713, 0.076, 0.7698], ["O", 0.9719, 0.9744, 0.8488], ["Ga", 0.4933, 0.2874, 0.6831], ["Ta", 0.5892, 0.2353, 0.7459], ["O", 0.6974, 0.001, 0.7915], ["Ga", 0.3659, 0.2619, 0.8957], ["O", 0.1575, 0.327, 0.9613], ["O", 0.7958, 0.7276, 0.9138], ["O", 0.7871, 0.8093, 0.804], ["O", 0.3516, 0.4903, 0.7809], ["O", 0.8732, 0.2007, 0.8347], ["O", 0.9176, 0.7113, 0.7112], ["O", 0.9282, 0.4841, 0.7231], ["O", 0.6604, 0.3545, 0.6575], ["Ta", 0.8442, 0.5255, 0.6912], ["O", 0.0209, 0.4993, 0.9622], ["O", 0.6574, 0.8502, 0.6571], ["O", 0.1921, 0.9183, 0.8153], ["O", 0.3475, 0.3089, 0.7021], ["O", 0.1872, 0.2495, 0.9051], ["Ta", 0.1663, 0.069, 0.8299], ["Ga", 0.8231, 0.8742, 0.8803], ["O", 0.9753, 0.6365, 0.9065], ["Ga", 0.5287, 0.9957, 0.8009], ["Ta", 0.5879, 0.9054, 0.929], ["O", 0.6929, 0.701, 0.8593], ["O", 0.4447, 0.1598, 0.911], ["O", 0.9569, 0.244, 0.8973], ["Ga", 0.1846, 0.5093, 0.945], ["O", 0.0176, 0.0775, 0.7945], ["Ta", 0.137, 0.3719, 0.8761], ["O", 0.3351, 0.1327, 0.9634], ["O", 0.5007, 0.5283, 0.6589], ["O", 0.2265, 0.5176, 0.9057], ["O", 0.8347, 0.6811, 0.6595], ["Ta", 0.3452, 0.3904, 0.742], ["Ta", 0.8429, 0.0193, 0.8172], ["O", 0.3313, 0.1714, 0.656], ["O", 0.6516, 0.8348, 0.9642], ["O", 0.9969, 0.9889, 0.6575], ["Ta", 0.6886, 0.045, 0.6867], ["O", 0.1802, 0.9001, 0.9095], ["Ga", 0.7325, 0.6323, 0.8223], ["Ga", 0.8714, 0.7844, 0.769], ["O", 0.2992, 0.2166, 0.8014], ["O", 0.5005, 0.8632, 0.7025], ["Ta", 0.2091, 0.8207, 0.777], ["O", 0.6541, 0.4011, 0.7104], ["Ta", 0.7161, 0.1427, 0.8642], ["O", 0.0894, 0.0247, 0.7084], ["O", 0.0614, 0.4869, 0.8572], ["O", 0.7942, 0.9739, 0.9157], ["Ta", 0.9861, 0.1234, 0.9286], ["Ta", 0.9928, 0.8017, 0.9301], ["Ga", 0.5107, 0.609, 0.8745], ["O", 0.545, 0.7221, 0.91], ["Ta", 0.8856, 0.863, 0.6949], ["O", 0.3865, 0.5622, 0.7191], ["Ga", 0.1762, 0.1726, 0.6802], ["O", 0.7256, 0.9591, 0.857], ["O", 0.1622, 0.8385, 0.963], ["O", 0.6783, 0.7257, 0.7035], ["O", 0.006, 0.9942, 0.9624], ["O", 0.5077, 0.9934, 0.963], ["O", 0.7936, 0.5964, 0.7779], ["O", 0.1495, 0.3057, 0.6589], ["O", 0.5081, 0.0116, 0.6579], ["O", 0.7459, 0.3238, 0.771], ["O", 0.3377, 0.6625, 0.964], ["Ga", 0.8943, 0.5099, 0.7636], ["O", 0.1646, 0.2788, 0.8405], ["O", 0.526, 0.502, 0.9626], ["O", 0.3465, 0.5196, 0.8527], ["O", 0.6451, 0.0744, 0.9036], ["O", 0.0803, 0.8965, 0.7644], ["O", 0.2039, 0.8527, 0.6617], ["O", 0.5056, 0.4591, 0.8987], ["O", 0.8345, 0.0181, 0.6992], ["O", 0.6839, 0.1621, 0.7171], ["O", 0.0743, 0.6288, 0.7801], ["O", 0.2561, 0.8313, 0.7313], ["Ta", 0.9214, 0.528, 0.8704], ["Ta", 0.345, 0.9924, 0.9328], ["O", 0.3674, 0.8203, 0.7951], ["O", 0.4784, 0.3335, 0.754], ["O", 0.966, 0.5088, 0.6601], ["O", 0.4245, 0.1033, 0.7066], ["Ta", 0.3442, 0.9099, 0.6947], ["Ga", 0.6137, 0.6022, 0.9292], ["Ga", 0.0579, 0.0552, 0.751], ["O", 0.0065, 0.972, 0.9079], ["O", 0.5489, 0.4708, 0.8236], ["O", 0.1538, 0.2528, 0.7455], ["O", 0.8674, 0.9035, 0.7407], ["Ta", 0.4992, 0.6734, 0.6864], ["O", 0.3509, 0.6788, 0.659], ["O", 0.4012, 0.8615, 0.9158], ["O", 0.8092, 0.1754, 0.6563], ["Ta", 0.355, 0.4026, 0.8168], ["O", 0.8837, 0.6167, 0.8395], ["O", 0.5617, 0.0838, 0.8384], ["O", 0.8657, 0.1537, 0.961], ["O", 0.8651, 0.6818, 0.9642], ["O", 0.301, 0.1515, 0.8604], ["O", 0.7624, 0.3442, 0.8739]]}, "structure_after_r2scan": {"lattice_angstrom": [[9.228, 5.328, 0.0], [-9.228, 5.328, 0.0], [0.0, 0.0, 44.122]], "sites_fractional": [["Si", 0.9928, 0.5023, 0.6229], ["Si", 0.1714, 0.8373, 0.6233], ["Si", 0.9961, 0.9976, 0.6202], ["Si", 0.1609, 0.3288, 0.6225], ["Si", 0.3321, 0.6678, 0.6218], ["Si", 0.3306, 0.1679, 0.6188], ["Si", 0.4971, 0.5057, 0.6213], ["Si", 0.6631, 0.8383, 0.6201], ["Si", 0.4998, 0.0034, 0.6203], ["Si", 0.6636, 0.3378, 0.6202], ["Si", 0.8314, 0.6707, 0.6217], ["Si", 0.83, 0.1711, 0.6199], ["C", 0.1641, 0.6674, 0.609], ["C", 0.3328, 0.0015, 0.6067], ["C", 0.1623, 0.165, 0.6062], ["C", 0.3283, 0.4991, 0.6076], ["C", 0.4963, 0.835, 0.6062], ["C", 0.4972, 0.3377, 0.6068], ["C", 0.6655, 0.6708, 0.6072], ["C", 0.8319, 0.0032, 0.6067], ["C", 0.6638, 0.1705, 0.6061], ["C", 0.8302, 0.5036, 0.6069], ["C", 0.0016, 0.8332, 0.6077], ["C", 0.9985, 0.3378, 0.6081], ["Si", 0.1659, 0.6666, 0.565], ["Si", 0.3329, 0.9994, 0.564], ["Si", 0.1656, 0.1663, 0.5639], ["Si", 0.3321, 0.4995, 0.5646], ["Si", 0.4991, 0.8334, 0.5639], ["Si", 0.4996, 0.3345, 0.5639], ["Si", 0.6664, 0.6672, 0.5642], ["Si", 0.8331, 0.0005, 0.5639], ["Si", 0.6659, 0.1673, 0.5637], ["Si", 0.833, 0.5007, 0.5642], ["Si", 0.0008, 0.8329, 0.5645], ["Si", 0.0001, 0.3347, 0.5647], ["C", 0.1667, 0.5, 0.5499], ["C", 0.3333, 0.8333, 0.5499], ["C", 0.1667, 1.0, 0.5499], ["C", 0.3333, 0.3333, 0.5499], ["C", 0.5, 0.6667, 0.5499], ["C", 0.5, 0.1667, 0.5499], ["C", 0.6667, 0.5, 0.5499], ["C", 0.8333, 0.8333, 0.5499], ["C", 0.6667, 1.0, 0.5499], ["C", 0.8333, 0.3333, 0.5499], ["C", 0.0, 0.6667, 0.5499], ["C", 0.0, 0.1667, 0.5499], ["Si", 0.1667, 0.5, 0.507], ["Si", 0.3333, 0.8333, 0.507], ["Si", 0.1667, 1.0, 0.507], ["Si", 0.3333, 0.3333, 0.507], ["Si", 0.5, 0.6667, 0.507], ["Si", 0.5, 0.1667, 0.507], ["Si", 0.6667, 0.5, 0.507], ["Si", 0.8333, 0.8333, 0.507], ["Si", 0.6667, 1.0, 0.507], ["Si", 0.8333, 0.3333, 0.507], ["Si", 0.0, 0.6667, 0.507], ["Si", 0.0, 0.1667, 0.507], ["C", 0.1667, 0.6667, 0.4927], ["C", 0.3333, 0.0, 0.4927], ["C", 0.1667, 0.1667, 0.4927], ["C", 0.3333, 0.5, 0.4927], ["C", 0.5, 0.8333, 0.4927], ["C", 0.5, 0.3333, 0.4927], ["C", 0.6667, 0.6667, 0.4927], ["C", 0.8333, 0.0, 0.4927], ["C", 0.6667, 0.1667, 0.4927], ["C", 0.8333, 0.5, 0.4927], ["C", 0.0, 0.8333, 0.4927], ["C", 0.0, 0.3333, 0.4927], ["Si", 0.1667, 0.6667, 0.4499], ["Si", 0.3333, 0.0, 0.4499], ["Si", 0.1667, 0.1667, 0.4499], ["Si", 0.3333, 0.5, 0.4499], ["Si", 0.5, 0.8333, 0.4499], ["Si", 0.5, 0.3333, 0.4499], ["Si", 0.6667, 0.6667, 0.4499], ["Si", 0.8333, 0.0, 0.4499], ["Si", 0.6667, 0.1667, 0.4499], ["Si", 0.8333, 0.5, 0.4499], ["Si", 0.0, 0.8333, 0.4499], ["Si", 0.0, 0.3333, 0.4499], ["C", 1.0, 0.5, 0.4358], ["C", 0.1667, 0.8333, 0.4358], ["C", 0.0, 0.0, 0.4358], ["C", 0.1667, 0.3333, 0.4358], ["C", 0.3333, 0.6667, 0.4358], ["C", 0.3333, 0.1667, 0.4358], ["C", 0.5, 0.5, 0.4358], ["C", 0.6667, 0.8333, 0.4358], ["C", 0.5, 1.0, 0.4358], ["C", 0.6667, 0.3333, 0.4358], ["C", 0.8333, 0.6667, 0.4358], ["C", 0.8333, 0.1667, 0.4358], ["Si", 1.0, 0.5, 0.3928], ["Si", 0.1667, 0.8333, 0.3928], ["Si", 0.0, 0.0, 0.3928], ["Si", 0.1667, 0.3333, 0.3928], ["Si", 0.3333, 0.6667, 0.3928], ["Si", 0.3333, 0.1667, 0.3928], ["Si", 0.5, 0.5, 0.3928], ["Si", 0.6667, 0.8333, 0.3928], ["Si", 0.5, 1.0, 0.3928], ["Si", 0.6667, 0.3333, 0.3928], ["Si", 0.8333, 0.6667, 0.3928], ["Si", 0.8333, 0.1667, 0.3928], ["C", 0.1667, 0.6667, 0.3785], ["C", 0.3333, 0.0, 0.3785], ["C", 0.1667, 0.1667, 0.3785], ["C", 0.3333, 0.5, 0.3785], ["C", 0.5, 0.8333, 0.3785], ["C", 0.5, 0.3333, 0.3785], ["C", 0.6667, 0.6667, 0.3785], ["C", 0.8333, 0.0, 0.3785], ["C", 0.6667, 0.1667, 0.3785], ["C", 0.8333, 0.5, 0.3785], ["C", 0.0, 0.8333, 0.3785], ["C", 0.0, 0.3333, 0.3785], ["H", 0.1667, 0.6667, 0.3543], ["H", 0.3333, 0.0, 0.3543], ["H", 0.1667, 0.1667, 0.3543], ["H", 0.3333, 0.5, 0.3543], ["H", 0.5, 0.8333, 0.3543], ["H", 0.5, 0.3333, 0.3543], ["H", 0.6667, 0.6667, 0.3543], ["H", 0.8333, 0.0, 0.3543], ["H", 0.6667, 0.1667, 0.3543], ["H", 0.8333, 0.5, 0.3543], ["H", 0.0, 0.8333, 0.3543], ["H", 0.0, 0.3333, 0.3543], ["Si", 0.0058, 0.4972, 0.9987], ["Si", 0.1656, 0.8297, 0.0002], ["Si", 0.0012, 0.9962, 0.9992], ["Si", 0.1691, 0.3307, 0.9989], ["Si", 0.336, 0.6648, 0.0003], ["Si", 0.3321, 0.1571, 0.9993], ["Si", 0.5055, 0.5008, 0.9992], ["Si", 0.6648, 0.8311, 0.0004], ["Si", 0.4998, 0.9941, 0.0003], ["Si", 0.6682, 0.3312, 0.0067], ["Si", 0.8388, 0.669, 0.0005], ["Si", 0.8443, 0.1642, 0.9978], ["C", 0.1677, 0.6646, 0.0143], ["C", 0.335, 0.9951, 0.0147], ["C", 0.1683, 0.164, 0.0132], ["C", 0.3368, 0.4972, 0.0137], ["C", 0.5005, 0.8313, 0.0152], ["C", 0.4995, 0.3294, 0.0136], ["C", 0.6701, 0.6663, 0.014], ["C", 0.8347, 0.9968, 0.0138], ["C", 0.6717, 0.1641, 0.012], ["C", 0.8366, 0.4985, 0.0133], ["C", 0.0026, 0.8333, 0.0151], ["C", 0.0025, 0.331, 0.0141], ["Si", 0.1671, 0.6663, 0.0568], ["Si", 0.3328, 0.9981, 0.057], ["Si", 0.1664, 0.1659, 0.0563], ["Si", 0.3338, 0.4995, 0.0565], ["Si", 0.4991, 0.8325, 0.0573], ["Si", 0.4989, 0.3326, 0.0574], ["Si", 0.6672, 0.6673, 0.0568], ["Si", 0.8342, 0.9997, 0.0566], ["Si", 0.6679, 0.1659, 0.0572], ["Si", 0.8345, 0.5002, 0.0574], ["Si", 0.0004, 0.8341, 0.0572], ["Si", 0.0007, 0.3327, 0.0565], ["C", 0.1667, 0.5, 0.0712], ["C", 0.3333, 0.8333, 0.0712], ["C", 0.1667, 1.0, 0.0712], ["C", 0.3333, 0.3333, 0.0712], ["C", 0.5, 0.6667, 0.0712], ["C", 0.5, 0.1667, 0.0712], ["C", 0.6667, 0.5, 0.0712], ["C", 0.8333, 0.8333, 0.0712], ["C", 0.6667, 1.0, 0.0712], ["C", 0.8333, 0.3333, 0.0712], ["C", 0.0, 0.6667, 0.0712], ["C", 0.0, 0.1667, 0.0712], ["Si", 0.1667, 0.5, 0.1141], ["Si", 0.3333, 0.8333, 0.1141], ["Si", 0.1667, 1.0, 0.1141], ["Si", 0.3333, 0.3333, 0.1141], ["Si", 0.5, 0.6667, 0.1141], ["Si", 0.5, 0.1667, 0.1141], ["Si", 0.6667, 0.5, 0.1141], ["Si", 0.8333, 0.8333, 0.1141], ["Si", 0.6667, 1.0, 0.1141], ["Si", 0.8333, 0.3333, 0.1141], ["Si", 0.0, 0.6667, 0.1141], ["Si", 0.0, 0.1667, 0.1141], ["C", 0.1667, 0.6667, 0.1284], ["C", 0.3333, 0.0, 0.1284], ["C", 0.1667, 0.1667, 0.1284], ["C", 0.3333, 0.5, 0.1284], ["C", 0.5, 0.8333, 0.1284], ["C", 0.5, 0.3333, 0.1284], ["C", 0.6667, 0.6667, 0.1284], ["C", 0.8333, 0.0, 0.1284], ["C", 0.6667, 0.1667, 0.1284], ["C", 0.8333, 0.5, 0.1284], ["C", 0.0, 0.8333, 0.1284], ["C", 0.0, 0.3333, 0.1284], ["Si", 0.1667, 0.6667, 0.1712], ["Si", 0.3333, 0.0, 0.1712], ["Si", 0.1667, 0.1667, 0.1712], ["Si", 0.3333, 0.5, 0.1712], ["Si", 0.5, 0.8333, 0.1712], ["Si", 0.5, 0.3333, 0.1712], ["Si", 0.6667, 0.6667, 0.1712], ["Si", 0.8333, 0.0, 0.1712], ["Si", 0.6667, 0.1667, 0.1712], ["Si", 0.8333, 0.5, 0.1712], ["Si", 0.0, 0.8333, 0.1712], ["Si", 0.0, 0.3333, 0.1712], ["C", 1.0, 0.5, 0.1853], ["C", 0.1667, 0.8333, 0.1853], ["C", 0.0, 0.0, 0.1853], ["C", 0.1667, 0.3333, 0.1853], ["C", 0.3333, 0.6667, 0.1853], ["C", 0.3333, 0.1667, 0.1853], ["C", 0.5, 0.5, 0.1853], ["C", 0.6667, 0.8333, 0.1853], ["C", 0.5, 1.0, 0.1853], ["C", 0.6667, 0.3333, 0.1853], ["C", 0.8333, 0.6667, 0.1853], ["C", 0.8333, 0.1667, 0.1853], ["Si", 1.0, 0.5, 0.2283], ["Si", 0.1667, 0.8333, 0.2283], ["Si", 0.0, 0.0, 0.2283], ["Si", 0.1667, 0.3333, 0.2283], ["Si", 0.3333, 0.6667, 0.2283], ["Si", 0.3333, 0.1667, 0.2283], ["Si", 0.5, 0.5, 0.2283], ["Si", 0.6667, 0.8333, 0.2283], ["Si", 0.5, 1.0, 0.2283], ["Si", 0.6667, 0.3333, 0.2283], ["Si", 0.8333, 0.6667, 0.2283], ["Si", 0.8333, 0.1667, 0.2283], ["C", 0.1667, 0.6667, 0.2426], ["C", 0.3333, 0.0, 0.2426], ["C", 0.1667, 0.1667, 0.2426], ["C", 0.3333, 0.5, 0.2426], ["C", 0.5, 0.8333, 0.2426], ["C", 0.5, 0.3333, 0.2426], ["C", 0.6667, 0.6667, 0.2426], ["C", 0.8333, 0.0, 0.2426], ["C", 0.6667, 0.1667, 0.2426], ["C", 0.8333, 0.5, 0.2426], ["C", 0.0, 0.8333, 0.2426], ["C", 0.0, 0.3333, 0.2426], ["H", 0.1667, 0.6667, 0.2668], ["H", 0.3333, 0.0, 0.2668], ["H", 0.1667, 0.1667, 0.2668], ["H", 0.3333, 0.5, 0.2668], ["H", 0.5, 0.8333, 0.2668], ["H", 0.5, 0.3333, 0.2668], ["H", 0.6667, 0.6667, 0.2668], ["H", 0.8333, 0.0, 0.2668], ["H", 0.6667, 0.1667, 0.2668], ["H", 0.8333, 0.5, 0.2668], ["H", 0.0, 0.8333, 0.2668], ["H", 0.0, 0.3333, 0.2668], ["O", 0.4666, 0.0695, 0.769], ["O", 0.9641, 0.9593, 0.8473], ["Ga", 0.4906, 0.2839, 0.6829], ["Ta", 0.5845, 0.2295, 0.7452], ["O", 0.6926, 0.9908, 0.7907], ["Ga", 0.3513, 0.2498, 0.8953], ["O", 0.1617, 0.3321, 0.9618], ["O", 0.7805, 0.7141, 0.9141], ["O", 0.7783, 0.7975, 0.8029], ["O", 0.3417, 0.4788, 0.7811], ["O", 0.863, 0.1894, 0.8339], ["O", 0.9142, 0.7041, 0.7112], ["O", 0.924, 0.4757, 0.7223], ["O", 0.6593, 0.352, 0.6575], ["Ta", 0.8417, 0.5197, 0.6905], ["O", 0.0177, 0.4986, 0.9622], ["O", 0.6557, 0.8472, 0.6571], ["O", 0.1894, 0.9078, 0.8149], ["O", 0.3436, 0.3028, 0.7021], ["O", 0.1708, 0.2354, 0.9045], ["Ta", 0.158, 0.0553, 0.829], ["Ga", 0.8112, 0.8621, 0.8799], ["O", 0.9706, 0.6341, 0.9063], ["Ga", 0.5248, 0.9877, 0.7996], ["Ta", 0.5651, 0.8864, 0.9292], ["O", 0.6815, 0.6897, 0.8588], ["O", 0.4374, 0.1544, 0.9106], ["O", 0.9382, 0.2255, 0.8953], ["Ga", 0.1805, 0.5057, 0.9453], ["O", 0.0116, 0.0664, 0.794], ["Ta", 0.1236, 0.3589, 0.8753], ["O", 0.331, 0.1325, 0.9634], ["O", 0.4985, 0.5246, 0.6588], ["O", 0.2063, 0.5028, 0.9054], ["O", 0.8332, 0.6787, 0.6593], ["Ta", 0.339, 0.3835, 0.7418], ["Ta", 0.8375, 0.0102, 0.8166], ["O", 0.3298, 0.1688, 0.6559], ["O", 0.6427, 0.8278, 0.9641], ["O", 0.9947, 0.9862, 0.6574], ["Ta", 0.6877, 0.0398, 0.6864], ["O", 0.1693, 0.9073, 0.9103], ["Ga", 0.7233, 0.622, 0.8216], ["Ga", 0.8679, 0.7751, 0.7686], ["O", 0.2906, 0.205, 0.8006], ["O", 0.4987, 0.8587, 0.7023], ["Ta", 0.2053, 0.8114, 0.776], ["O", 0.6507, 0.3955, 0.7104], ["Ta", 0.7074, 0.1313, 0.864], ["O", 0.0881, 0.0187, 0.708], ["O", 0.045, 0.4728, 0.857], ["O", 0.7759, 0.9632, 0.9173], ["Ta", 0.9653, 0.1098, 0.9279], ["Ta", 0.9811, 0.7936, 0.9299], ["Ga", 0.499, 0.5956, 0.8737], ["O", 0.5268, 0.7071, 0.9094], ["Ta", 0.8833, 0.8563, 0.6943], ["O", 0.3839, 0.557, 0.719], ["Ga", 0.1734, 0.1683, 0.6798], ["O", 0.7212, 0.95, 0.8569], ["O", 0.1576, 0.8363, 0.963], ["O", 0.6754, 0.7207, 0.7032], ["O", 0.9995, 0.9897, 0.9615], ["O", 0.501, 0.9893, 0.9629], ["O", 0.7907, 0.587, 0.7775], ["O", 0.1486, 0.3027, 0.6588], ["O", 0.5072, 0.0086, 0.6578], ["O", 0.7417, 0.3151, 0.7702], ["O", 0.3369, 0.6614, 0.9635], ["Ga", 0.8907, 0.5003, 0.7628], ["O", 0.1519, 0.2663, 0.8396], ["O", 0.5208, 0.4951, 0.963], ["O", 0.3331, 0.505, 0.8527], ["O", 0.6214, 0.0504, 0.9021], ["O", 0.0787, 0.8897, 0.764], ["O", 0.2013, 0.8504, 0.6611], ["O", 0.4911, 0.447, 0.8985], ["O", 0.8315, 0.0111, 0.6996], ["O", 0.6807, 0.1568, 0.7165], ["O", 0.0714, 0.6192, 0.7787], ["O", 0.2527, 0.8248, 0.7304], ["Ta", 0.9081, 0.5162, 0.871], ["Ta", 0.3355, 0.9896, 0.9335], ["O", 0.3648, 0.8119, 0.7933], ["O", 0.4736, 0.3282, 0.7537], ["O", 0.9664, 0.5075, 0.6598], ["O", 0.4218, 0.0981, 0.7062], ["Ta", 0.3418, 0.9051, 0.6939], ["Ga", 0.5984, 0.5893, 0.9288], ["Ga", 0.0553, 0.0476, 0.7504], ["O", 0.9828, 0.956, 0.9058], ["O", 0.5399, 0.4609, 0.8234], ["O", 0.1474, 0.2449, 0.745], ["O", 0.8662, 0.8949, 0.7402], ["Ta", 0.496, 0.6689, 0.6863], ["O", 0.3489, 0.6762, 0.6588], ["O", 0.3791, 0.8488, 0.9168], ["O", 0.8095, 0.1711, 0.6564], ["Ta", 0.3446, 0.3889, 0.8166], ["O", 0.8695, 0.6014, 0.8398], ["O", 0.5573, 0.0746, 0.8372], ["O", 0.8652, 0.1551, 0.9611], ["O", 0.8615, 0.6771, 0.9643], ["O", 0.2929, 0.1441, 0.8596], ["O", 0.7517, 0.3312, 0.8751]]}, "definitions": "The barrier for holes is the channel's valence edge less the insulator's, and that for electrons is the insulator's conduction edge less the channel's. By our own rule, the glass's valence edge passes over one filled level for every 20 anions, which in oxides usually puts it 0.2 to 0.7 eV under the highest, and with nitrogen can put it further. Its conduction edge passes over up to as many empty levels that are spread over fewer than ten atoms.", "run_times": ["r²SCAN and HSE06 on the channel's crystal (8 atoms): 8 s on 16 vCPUs (Intel Xeon).", "melt, quench and vibrations of the glass with PET-MAD, 6 runs (105 atoms): 2,636 to 2,889 s each on 4 vCPUs (AMD EPYC).", "r²SCAN relaxation of the glass in the DFT code, 6 runs (105 atoms): 192 to 932 s each on 16 vCPUs (AMD EPYC, Intel Xeon).", "levels of the glass in the DFT code, once with HSE06 and twice with dielectric-dependent PBE0, 6 runs (105 atoms): 303 to 545 s each on 16 vCPUs (AMD EPYC, Intel Xeon).", "melt and quench of the insulator on the channel with PET-MAD, 10 runs (273 atoms): 771 to 1,525 s each on 16 vCPUs (AMD EPYC, Intel Xeon).", "r²SCAN relaxation of the stack in the DFT code, 10 runs (369 atoms): 169 to 576 s each on 16 vCPUs (AMD EPYC, Intel Xeon)."]}